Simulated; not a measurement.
{"formula": "Ti10VBi5", "space_group": "I422", "property": "electric field gradients and quadrupole couplings", "method": {"name": "r²SCAN", "program": "dft", "known_error": "In our tests on 74 crystals, none a known magnet or with a U, 83 quadrupole couplings lay typically 10% from the measured ones, but small ones can be far off, and in four salts with nearly degenerate d orbitals Fe's Mössbauer splittings were mostly 1.6 to 3 times too large."}, "notes": ["The gradients are for atoms at rest. Vzz is the tensor's principal value of largest size. A coupling is the size of eQVzz/h, for the isotope's tabulated quadrupole moment Q (Stone, IAEA, INDC(NDS)-0833, 2021, and for Bi arXiv:2503.19488). A site's number counts its element's sites in the structure's order. The gradients are calculated with harder PAW data than usual, which can change the gradients at elements other than Bi by about a tenth.", "Spin–orbit coupling is left out, which can move the gradients at and beside Bi. In our tests it moved some heavy elements' by next to nothing, and Bi's in Bi₂Se₃ by over half.", "The remaining notes are on the crystal's structure and ground state.", "r²SCAN can give a metal moments that are too large, or that the real one lacks, and can choose the wrong order."], "caution": "Some of these results are doubtful; see the notes after them.", "structure": {"cell": {"a": 10.73, "c": 5.403}, "sites": [["Ti", "4c", 0, 0.5, 0], ["Ti", "16k", 0.074, 0.2189, 0.226], ["V", "2a", 0, 0, 0], ["Bi", "2b", 0, 0, 0.5], ["Bi", "8j", 0.1644, 0.6644, 0.25]], "relaxed_in": "r²SCAN", "starting_structure": "a calculated one, made by putting other elements into a structure from the Materials Project or the Crystallography Open Database and relaxing it with the learned potential PET-OMat"}, "values": {"sites": {"Ti1": {"Vzz_1e21_V_per_m2": -3.61, "asymmetry": 0.46, "isotope": "49Ti", "quadrupole_coupling_size_MHz": 21.6, "highest_NQR_line_MHz": 4.53}, "Ti2": {"Vzz_1e21_V_per_m2": -2.9, "asymmetry": 0.02, "isotope": "49Ti", "quadrupole_coupling_size_MHz": 17.3, "highest_NQR_line_MHz": 3.71}, "V": {"Vzz_1e21_V_per_m2": 3.78, "asymmetry": 0.03, "isotope": "51V", "quadrupole_coupling_size_MHz": 4.75, "highest_NQR_line_MHz": 1.02}, "Bi1": {"Vzz_1e21_V_per_m2": -20.9, "asymmetry": 0.06, "Vzz_axis": "along c (towards a neighbouring V)", "isotope": "209Bi", "quadrupole_coupling_size_MHz": 213, "highest_NQR_line_MHz": 35.5}, "Bi2": {"Vzz_1e21_V_per_m2": 31.9, "asymmetry": 0.63, "Vzz_axis": "at 62° to its shortest bond (to Ti)", "isotope": "209Bi", "quadrupole_coupling_size_MHz": 326, "highest_NQR_line_MHz": 52.5}}}, "ground_state": {"method": "r²SCAN", "program": "dft", "energy_above_hull_meV_per_atom": 49, "magnetic_order": "antiferromagnetic"}, "notes_on_the_results": {"notes": ["By Löwdin's projections, Bi1's p orbital along the axis of Vzz holds 1.30 electrons, and the two across it 1.31 each on average; Bi2's p orbital along the axis of Vzz holds 1.26 electrons, and the two across it 1.31 each on average. These counts move charge from anions to cations, so they compare only between sites with like neighbours, and to about 0.03 electron. In our tests an imbalance of under 0.2 electron followed the gradient poorly.", "At Ti1, Ti2 and V, a coarser mesh of k-points may change the gradient by up to a quarter, or by 0.04 × 10²¹ V/m² where it is small.", "The gradients are those of the magnetic state, whose order, uneven filling of the orbitals or slight distortion can give a site a gradient or an asymmetry that the structure's symmetry forbids. Where it makes a site's atoms differ, the largest is given. Vzz runs from −3.61 to −3.41 at Ti1 and from −2.90 to −2.67 at Ti2. An NQR line leaves out the hyperfine field of that order, which would split it."]}, "run_times": {"this_property": ["r²SCAN single point with electric field gradients, 2 runs (32 atoms, spin-polarised, 800 eV cutoff): 34 min (100 k-points) and 2.8 h (175 k-points) on 16 vCPUs (AMD EPYC).", "r²SCAN single point (32 atoms, 144 k-points, spin-polarised): 19 min on 16 vCPUs (Intel Xeon).", "Together these used 58 vCPU-hours."]}}